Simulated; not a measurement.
{"formula": "La5InSn3", "space_group": "P6_3/mcm", "property": "Mössbauer parameters", "of": {"nucleus": "119Sn"}, "method": {"name": "r²SCAN", "program": "dft", "known_error": "In our tests its isomer shifts missed 27 measured ones by 0.12 mm/s on average, and its splittings were typically a quarter off, and too large for tin(II)."}, "notes": ["The parameters are for atoms at rest. Velocities are for the γ ray of 23.87 keV. The splitting has the sign of eQVzz, for the excited level's tabulated quadrupole moment Q of −132 mb (Stone, IAEA, INDC(NDS)-0833, 2021).", "The hyperfine field rests on the calculated magnetic order, leaves out its orbital and dipolar parts, and isn't given as a value. At Sb in Pd₂MnSb it was 15% too large (Phys. Rev. C 13, OSTI 7362589).", "The isomer shift is against CaSnO₃ or SnO₂, from the density at the nucleus by a straight line that is fitted to the measured shifts of 27 sites. How well it ranks similar crystals hasn't been tested.", "Spin–orbit coupling is left out, which can move the gradients at and beside In and Sn. In our tests it moved some heavy elements' by next to nothing, and Bi's in Bi₂Se₃ by over half.", "The gradients are those of the magnetic state, whose order, uneven filling of the orbitals or slight distortion can give a site a gradient or an asymmetry that the structure's symmetry forbids.", "The remaining notes are on the crystal's structure and ground state.", "r²SCAN can give a metal moments that are too large, or that the real one lacks, and can choose the wrong order."], "values": {"sites": {"Sn": {"isomer_shift_mm_per_s": 1.93, "quadrupole_splitting_mm_per_s": 0.61, "Vzz_1e21_V_per_m2": -7.38, "asymmetry": 0.0, "Vzz_axis": "at right angles to c", "contact_hyperfine_field_T": null}}}, "structure": {"cell": {"a": 9.848, "c": 6.896}, "sites": [["La", "4d", "1/3", "2/3", 0], ["La", "6g", 0.2834, 0, 0.25], ["In", "2b", 0, 0, 0], ["Sn", "6g", 0.6287, 0, 0.25]], "relaxed_in": "r²SCAN", "starting_structure": "a calculated one from the Alexandria database"}, "ground_state": {"method": "r²SCAN", "program": "dft", "energy_above_hull_meV_per_atom": 77, "magnetic_order": "ferromagnetic"}, "notes_on_the_results": {"notes": ["At Sn the calculation gives a contact hyperfine field of −3.5 T, counted as positive along the crystal's net spin moment.", "By Löwdin's projections, Sn's valence shell holds 1.41 s and 3.05 p electrons, of which the p orbital along the axis of Vzz holds 1.07 electrons, and the two across it 0.99 each on average. These counts move charge from anions to cations, so they compare only between sites with like neighbours, and to about 0.03 electron. In our tests an imbalance of under 0.2 electron followed the gradient poorly. In a few test crystals an s electron was worth about +3.6 mm/s of shift, and a p electron −0.4."]}, "run_times": {"this_property": ["r²SCAN single point with electric field gradients, 2 runs (18 atoms, spin-polarised): 82 s (175 k-points) and 2.2 min (441 k-points) on 16 vCPUs (Intel Xeon).", "r²SCAN single point (18 atoms, 252 k-points, spin-polarised): 1.9 min on 16 vCPUs (Intel Xeon).", "Together these used 87 vCPU-minutes."]}}